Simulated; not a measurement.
{"formula": "SrMg2Sn2O7", "space_group": "I4/mmm", "property": "relaxed structure and formation energy", "method": {"name": "r²SCAN", "program": "dft", "known_error": "On oxides and halides in our tests, it missed measured formation enthalpies by 0.07 eV per atom and volumes by 1% on average. Its competing phases and elements may have used any of our builds. Put on one zero, their energies agreed within 0.13 meV per atom in nine of ten, but about one magnetic run in fifty ended in another state."}, "notes": ["A learned potential took the relaxation's first steps, and DFT finished it. No distortion of lower symmetry was looked for, except any that an order of spins or orbitals brings, so the crystal may be unstable against one.", "The values with spin–orbit coupling rest on a further run, with no atom moved. All the others leave it out.", "The hull is built from a list of measured and predicted phases of these elements, in the same method. Most of those were relaxed by a learned potential and then loosely by DFT, which in a few left the potential's cell as it was.", "A label such as O1 counts that element's sites, in the structure's order.", "Our list of phases has no other structure of this formula, so none was compared.", "The gap of an oxide of Zn, Cd, In or tetravalent Sn in r²SCAN is often half the real one."], "structure": {"cell": {"a": 4.111, "c": 17.106}, "sites": [["Sr", "2a", 0, 0, 0], ["Mg", "4d", 0, 0.5, 0.25], ["Sn", "4e", 0, 0, 0.3837], ["O", "2b", 0, 0, 0.5], ["O", "4e", 0, 0, 0.2637], ["O", "8g", 0, 0.5, 0.1201]], "relaxed_in": "r²SCAN", "before_relaxation": {"source": "a calculated one from the Alexandria database", "space_group": "I4/mmm", "cell": {"a": 4.166, "c": 17.318}, "sites": [["Sr", "2a", 0, 0, 0], ["Mg", "4d", 0, 0.5, 0.25], ["Sn", "4e", 0, 0, 0.3837], ["O", "2b", 0, 0, 0.5], ["O", "4e", 0, 0, 0.2638], ["O", "8g", 0, 0.5, 0.1203]]}}, "values": {"formation_energy_eV_per_atom": -2.43, "energy_above_hull_meV_per_atom": 68, "cohesive_energy_eV_per_atom": 5.07, "band_gap_eV": 2.39, "gap_is_direct": false, "least_direct_gap_eV": 3.29, "density_g_per_cm3": 5.58, "volume_Å3_per_atom": 12.05, "magnetic_order": "none", "formation_energy_with_spin_orbit_eV_per_atom": -2.426, "band_gap_with_spin_orbit_eV": 2.4, "least_direct_gap_with_spin_orbit_eV": 3.29, "dimensions_of_bonding": 3, "is_polar": false, "nearest_neighbours_Å": {"Sn–O": 1.99, "Mg–O": 2.07, "Sr–O": 2.91}, "neighbours": {"Sr": "12 O at 2.91 Å [SrO₁₂ cuboctahedron]", "Mg": "6 O (4 at 2.07 and 2 at 2.22 Å) [MgO₆ octahedron, angles 83 to 97°]", "Sn": "6 O (1 at 1.99, 1 at 2.05 and 4 at 2.06 Å) [SnO₆ octahedron]", "O1": "2 Sn at 1.99 Å (180° apart) and 4 Sr at 2.91 Å", "O2": "1 Sn at 2.05 Å and 4 Mg at 2.07 Å", "O3": "2 Sn at 2.06 Å, 1 Mg at 2.22 Å and 2 Sr at 2.91 Å"}, "shortest_distances_of_other_pairs_Å": {"Mg–Mg": 2.91, "Mg–Sn": 3.07, "Sr–Sn": 3.52, "Sn–Sn": 3.98}, "lowest_mixture_of_other_formulas": [{"formula": "Mg2SnO4", "space_group": "P4_122", "share_of_atoms": 0.583, "formation_energy_eV_per_atom": -2.511, "structure_is_from": "Alexandria"}, {"formula": "SrSnO3", "space_group": "Pnma", "share_of_atoms": 0.417, "formation_energy_eV_per_atom": -2.482, "structure_is_from": "the Materials Project"}], "energy_above_that_mixture_meV_per_atom": 68}, "notes_on_the_results": {"notes": ["Through its 12 O, Sr shares faces with 4 Sr and 8 Sn, and corners with 4 Sr and 8 Mg. Through its 6 O, Mg shares edges with 4 Mg and 4 Sn, and corners with 4 Sr and 4 Mg (Mg–O–Mg 167°). Through its 6 O, Sn shares faces with 4 Sr, edges with 4 Mg, and corners with 5 Sn (Sn–O–Sn 176 to 180°).", "The formation energy is relative to fcc Sr (ferromagnetic in r²SCAN, unlike the real metal; the moments lower that metal by about 8 meV per Sr atom), hcp Mg, grey Sn and O₂ molecules.", "No moments survive from a start with parallel spins.", "The band gap is indirect, from the zone-boundary point k = (0.5, 0.5, 0.5) to Γ. The least direct gap lies at Γ. Here k is in the reciprocal axes of the conventional cell."]}, "run_times": {"relaxation_and_ground_state": ["The learned potential PET-MAD, first guess at the structure, which DFT may not use (12 atoms): 20 s on 4 vCPUs (Intel Xeon).", "r²SCAN single point, 3 runs (12 atoms): from 6 s (75 k-points) to 8 s (243 k-points) on 4 vCPUs (AMD EPYC), summing to 22 s.", "r²SCAN relaxation (12 atoms, 64 k-points, 4 steps): 9 s on 4 vCPUs (AMD EPYC).", "r²SCAN single point with band energies, 2 runs (12 atoms, 64 k-points): 6 s (bands at 10 k-points) and 10 s (bands at 55 k-points) on 4 vCPUs (AMD EPYC).", "r²SCAN+SOC single point with band energies (12 atoms, 75 k-points, bands at 10 k-points): 7 s on 16 vCPUs (AMD EPYC).", "Together these used 6.3 vCPU-minutes."]}}